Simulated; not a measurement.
{"formula": "Ir3Te4S2", "space_group": "C2/m", "property": "electric field gradients and quadrupole couplings", "method": {"name": "r²SCAN", "program": "dft", "known_error": "These runs use's own PAW data, which differ from the ground state's."}, "notes": ["The gradients are for atoms at rest. Vzz is the tensor's principal value of largest size. A coupling is the size of eQVzz/h, for the isotope's tabulated quadrupole moment Q (Stone, IAEA, INDC(NDS)-0833, 2021). A site's number counts its element's sites in the structure's order.", "Spin–orbit coupling is left out, which can move the gradients at and beside Ir and Te. In our tests it moved some heavy elements' by next to nothing, and Bi's in Bi₂Se₃ by over half."], "caution": "Some of these results are doubtful; see the notes after them.", "values": {"sites": {"Ir1": {"Vzz_1e21_V_per_m2": 9.49, "asymmetry": 0.19, "Vzz_axis": "at 86° to its shortest bond (to S)", "isotope": "191Ir", "quadrupole_coupling_size_MHz": 187, "highest_NQR_line_MHz": 94.1}, "Ir2": {"Vzz_1e21_V_per_m2": -9.18, "asymmetry": 0.71, "Vzz_axis": "along b", "isotope": "191Ir", "quadrupole_coupling_size_MHz": 181, "highest_NQR_line_MHz": 97.9}, "Te1": {"Vzz_1e21_V_per_m2": 13.8, "asymmetry": 0.61}, "Te2": {"Vzz_1e21_V_per_m2": 32.9, "asymmetry": 0.13}, "S": {"Vzz_1e21_V_per_m2": -9.53, "asymmetry": 0.67, "isotope": "33S", "quadrupole_coupling_size_MHz": 16.0, "highest_NQR_line_MHz": 8.57}}}, "structure": {"cell": {"a": 19.275, "b": 3.889, "c": 5.212, "beta": 94.52}, "sites": [["Ir", "2a", 0, 0, 0], ["Ir", "4i", 0.3421, 0, 0.5228], ["Te", "4i", 0.2213, 0, 0.7425], ["Te", "4i", 0.4535, 0, 0.2771], ["S", "4i", 0.1163, 0, 0.2195]], "relaxed_in": "r²SCAN", "starting_structure": "a calculated one from the Open Quantum Materials Database"}, "ground_state": {"method": "r²SCAN", "program": "dft", "energy_above_hull_meV_per_atom": 38, "magnetic_order": "none"}, "notes_on_the_results": {"notes": ["By Löwdin's projections in the DFT code, Ir1's d orbitals hold 8.03 electrons, and dxy + dx²−y² − (dxz + dyz)/2 − dz² is −0.01, with z along the axis of Vzz; Ir2's d orbitals hold 8.05 electrons, and dxy + dx²−y² − (dxz + dyz)/2 − dz² is +0.05, with z along the axis of Vzz. These counts move charge from anions to cations, so they compare only between sites with like neighbours, and to about 0.03 electron. A positive imbalance makes Vzz more positive, but uneven p orbitals, which aren't counted, often outweigh it.", "The gradient at Ir1 and Ir2 is less sure than the known error says.", "At Te1, Te2 and S, a coarser mesh of k-points may change the gradient by up to a quarter, or by 0.04 × 10²¹ V/m² where it is small."]}, "run_times": {"this_property": ["r²SCAN single point with electric field gradients (9 atoms, 2,160 k-points): 38 s on 16 vCPUs (Intel Xeon).", "r²SCAN single point with electric field gradients on a coarser k-mesh as a check (9 atoms, 1,080 k-points): 52 s on 4 vCPUs (Intel Xeon).", "r²SCAN single point (9 atoms, 512 k-points): 22 s on 16 vCPUs (AMD EPYC).", "Together these used 19 vCPU-minutes."]}}